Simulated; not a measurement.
{"formula": "CsRbVS3", "space_group": "C2/m", "property": "orbital make-up of the electronic states", "method": {"name": "r²SCAN+rVV10, with Löwdin's projections of the states", "program": "our DFT code", "known_error": "In our tests on 61 crystals, our DFT code and VASP agreed within 0.05 eV on a centre and 1 point on a share nine times in ten, but another choice of orbitals often changes a share by 10 to 60% of itself, and typically moves a centre by 0.1 eV, or by 0.3 for an early metal's d and 0.7 for a metal's p."}, "notes": ["Our DFT code projects the states on free atoms' orbitals, made orthogonal by Löwdin's method, and our own script averages over energy, so counts and shares are approximate.", "A shell's centre is the mean energy of the middle 80% of its filled states, over all its element's atoms, and its marks are the means around their 10% and 90% points. Its count includes its share of the bonds, so a formally empty shell has one too.", "Energies are from the valence-band top, and states are counted down to −17 eV. A shell may have gaps between its marks, so its centre is a mean and needn't be a level. Weight in a distant band can pull a mark far out, and the centre too.", "The shares of the highest filled and the lowest empty state are means over any states that are degenerate with them. Those within 0.3 eV can differ, since a flatter band nearby can outweigh that state.", "The rest of the states lies in shells that aren't named, such as most elements' outer s, or in no orbital, as between the atoms. Most metals' empty p shells aren't projected on, so their neighbours' counts and shares take in part of that weight.", "The empty d shell of Cs isn't projected on, so the other atoms' shares take in part of that weight.", "These states are calculated without spin–orbit coupling, which would split Cs 5p and Rb 4p."], "caution": "The crystal's structure or ground state is in some doubt; see the notes after the results.", "values": {"filled_shells": {"Cs 5p": {"electrons_per_atom": 6.0, "centre_eV": -8.66, "lower_mark_eV": -8.8, "upper_mark_eV": -8.6}, "Rb 4p": {"electrons_per_atom": 6.0, "centre_eV": -11.13, "lower_mark_eV": -11.4, "upper_mark_eV": -11.0}, "V 3d": {"electrons_per_atom": 3.8, "centre_eV": -2.68, "lower_mark_eV": null, "upper_mark_eV": -0.1}, "S 3p": {"electrons_per_atom": 4.8, "centre_eV": -2.8, "lower_mark_eV": -4.0, "upper_mark_eV": -1.5}}, "shares_within_0.3_eV_of_the_valence_band_top_percent": {"V 3d": 81, "S 3p": 11, "the rest": 8}, "shares_within_0.3_eV_of_the_conduction_band_bottom_percent": {"V 3d": 73, "S 3p": 21, "the rest": 6}, "shares_of_the_highest_filled_state_percent": {"V 3d": 81, "S 3p": 11, "the rest": 8}, "shares_of_the_lowest_empty_state_percent": {"V 3d": 71, "S 3p": 20, "the rest": 9}}, "structure": {"cell": {"a": 13.49, "b": 7.053, "c": 9.813, "beta": 127.01}, "sites": [["Cs", "4i", 0.2077, 0, 0.8191], ["Rb", "4i", 0.4192, 0, 0.6483], ["V", "4i", 0.108, 0, 0.1674], ["S", "4g", 0, 0.2478, 0], ["S", "4i", 0.1107, 0, 0.3877], ["S", "4i", 0.2926, 0, 0.236]], "relaxed_in": "r²SCAN+rVV10", "starting_structure": "a calculated one from the Open Quantum Materials Database"}, "ground_state": {"method": "r²SCAN+rVV10", "program": "our DFT code", "energy_above_hull_meV_per_atom": 0, "magnetic_order": "none"}, "notes_on_the_results": {"notes": ["Part of V 3d lies far down, among the s bands, which pull its lower mark down to −5.8 eV, so that isn't given as a value.", "The highest energy at which Cs 5p holds most of the states is −8.49 eV, and the next band begins 3.85 eV above that. The highest energy at which Rb 4p holds most of the states is −10.94 eV, and the next band begins 2.05 eV above that.", "The remaining notes are on the crystal's structure and ground state.", "The crystal's relaxation began in space group P-1 with 12 atoms in the primitive cell, and ended within 0.03 Å of the higher symmetry of space group C2/m.", "At its size, the gap in r²SCAN+rVV10 is typically 20 to 40% too narrow, by our tests, and can be under half the real one."]}, "run_times": {"this_property": ["Our DFT code, r²SCAN+rVV10 single point with density of states (12 atoms, 100 k-points, 630-point k-mesh for the density of states): 92 s on 16 vCPUs (Intel Xeon)."]}}